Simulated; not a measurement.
{"title": "Selective deposition: MoO₂Cl₂ [dichlorodioxomolybdenum] on a layer of the inhibitor hexyne [3-hexyne] on bare Co(0001)", "layer": {"each_molecule_binds_by": "hexyne → C₆H₉* + ½ H₂", "molecules_in_the_full_cell": 5, "molecules_per_nm2": 3.4, "note": "The layer is taken as given here, whether or not it would form and last at a process's temperature."}, "notation": "A star marks what is bound to the surface, and an inhibitor's group is written as its formula in square brackets.", "series": [{"series": "Selective deposition: MoO₂Cl₂ [dichlorodioxomolybdenum] on a layer of hexyne [3-hexyne] on each surface", "what_changes": "the surface"}, {"series": "Selective deposition: each precursor on a layer of hexyne [3-hexyne] on bare Co(0001)", "what_changes": "the precursor"}, {"series": "Selective deposition: MoO₂Cl₂ [dichlorodioxomolybdenum] on a layer of each inhibitor on bare Co(0001)", "what_changes": "the inhibitor"}], "method": {"slab": "The slab was cut from the bulk crystal, with 4 atomic layers. The lowest 2 are held at the bulk's places. Its pattern was then repeated in a wider cell. Learned potentials proposed the layer's packing. For this record DFT relaxed all but the 56 held atoms of the slab's 187 (Co₁₁₂C₃₀H₄₅), in a periodic cell of 13.03 by 13.03 Å at 120° (1.47 nm²) that is 27.5 Å high. Those atoms and that height are the full layer's.", "dft": "Plane-wave PAW DFT, with a cutoff of 540 eV (around which the plane waves fade out), a 2×2 mesh of k-points shifted from Γ by 0.5 and 0.5 of a step, Gaussian smearing of 0.2 eV and a dipole correction. Each gas is one molecule in a box, at the same cutoff. Structures were converged on r²SCAN+rVV10's own forces, to 0.05 eV/Å, or at worst 0.1, unless a doubt says otherwise, by our optimiser, in which a learned potential only chooses the next point. Each energy is then a single point with a search for lower electronic states, magnetic ones included. That search keeps the slab's magnetic order. The values in optB88-vdW and rev-vdW-DF2 are such single points on r²SCAN+rVV10's structures, and not those methods' own minima or saddles.", "search": "The structures were proposed by the potential PET-MAD (PET-MAD-S 1.6, learned from r²SCAN without spin), with D3(BJ) added. It binds molecules too strongly to a magnet, so its paths are less sure here. For binding, the whole precursor was dropped on the layer from up to 30 starts, and the lowest were briefly annealed with the layer. A reaction's own start counts as bound too, unless the potential's way in to it has a hump that would hinder it. A lower start behind such a hump is noted, or listed as a reaction if it binds by over 1.8 eV. Each search's energies count from the lowest, in DFT, of a few forms of the layer alone, among them any lower one that it had itself made. These reactions were searched, unless a note says otherwise: the sort that is fastest on the clean face and up to two others, at the roomiest places that the layer leaves, and the likeliest of a few sorts of attack on the inhibitor. For each, the precursor was lowered into the layer from up to 30 starts, held with its bonds half made, and annealed. The lowest structures were climbed to saddles, or scanned along those bonds. Where the top was low, the precursor was also drawn back out by stages, to look for a higher point on its way in. DFT then converged the best path's top and its products, but didn't follow the path between them. A saddle has a negative curvature in DFT along the reacting bonds, and may have soft unstable motions besides. Where none was reached, the top is a structure that springs held, without the springs' energy, which can lie above or below the true saddle. Where the way in has a top too, the values are for the one whose free energy at 500 K is estimated to be higher, and each rate takes whichever is higher by its own method and temperature. A second learned potential also annealed some of the best structures, and its structure is used where DFT found that clearly lower. A lower pose or path, or another reaction altogether, may exist.", "warnings": "The optimiser's points go through the program's interface for dynamics, which can warn of a trajectory's energy whenever the search jumps to an unrelated structure. A real change of electronic state at a given structure shows against its single point, and is then listed as a doubt.", "states": "All of these are r²SCAN+rVV10's, unless a key names another method. An atom's number is its place in the cell, and a bonded neighbour is any atom within about 1.3 times the sum of the covalent radii, which at a saddle can be a mere contact. Energies count from the surface before the step, with any arriving gas far away. Atoms' moments are Hirshfeld's. The dipole is the whole cell's, and is positive where its positive end is on top. The room above a site is the mean distance to the inhibitors' nearest heavy atom from points 1.5, 3 and 4.5 Å above it, each counted up to 6 Å. Positions are those of the precursor and the atoms that hold it, with the vacuum along +z.", "rates": "Rates are by transition-state theory, from each named method's energies on r²SCAN+rVV10's structures, with a value for each temperature. The spread is the range of the methods' logarithms. rev-vdW-DF2 and optB88-vdW are close kin, so their agreement shows little. Gases are ideal, with their translation, rigid rotation, symmetry number and spin. Vibrations from the clean face are r²SCAN+rVV10's harmonic ones for the same sort of state without the inhibitor, so they leave out any entropy that crowding takes. Estimated vibrations come from a rule of ours, which turns a gas's rigid motions into soft vibrations and is fitted to calculated ones, so their prefactors are only typical ones. On 919 calculated states, most of them outside that fit, it misses the free energy's thermal part by 12% on average (about 13-fold in a rate at 280 °C), and by far more with bulky ligands, so it's shifted to match a like calculated state where there is one. Every site is taken to cover 0.2 nm², to match the calculated one, to ignore its neighbours and to trap each molecule that strikes it while it's empty. Desorption follows from that by detailed balance. “At once” marks a constant over kT/h, about 10¹³ s⁻¹, where this theory fails and no spread is given. A reaction's rate is how fast an unreacted site is converted for good, if that were its only reaction. A product can fall back until its by-product leaves, or until a further step uses it up, which is assumed to take a second. Only the time that a site spends unreacted is counted, so a rate can exceed that step's. A reaction with no barrier, whose product lies below the bound molecule, is taken straight from the gas, with no wait as that molecule, so its rate is an upper limit. The rate includes the wait for a molecule, so it can't exceed the collisions, and methods that all reach that limit may still differ on the barrier. Tunnelling, other conformers and a weakly bound molecule's free gliding are left out, so the spread isn't the whole error. These are single steps on an ideal face, and not rates of growth."}, "known_errors": ["This method's transition states missed our check against measurements: r²SCAN+rVV10 put 18 of 19, mostly of small molecules on silicon and metals, lower against the gas than experiments do, and was off by 0.38 eV on average (76% of their mean size, or 3.7 decades in a rate at 250 °C), and rev-vdW-DF2 by 0.30 eV (59%). A second check judged r²SCAN+rVV10's mean errors by pass marks that we fixed beforehand. Its measurements are mostly of small molecules, and its desorptions mostly of weakly bound ones, near 200 K. The 55 free-energy barriers to desorption from metals were 22% off, mostly too high, which passes, but is no better than guessing one value for all (rev-vdW-DF2 was 30% off, mostly too low, and misses). Without Au and Ag r²SCAN+rVV10's error is 32%, which would miss. The 31 on bare oxides and graphite were 18% off, which passes (rev-vdW-DF2 was 29% off, and misses). The 20 prefactors of desorption were 1.5 decades off, mostly too high, which only just passes, but is no better than guessing one value for all. The 16 free-energy barriers to a first reaction on metals were 26% off, mostly too low, which misses (rev-vdW-DF2 was 26% off, mostly too low, and misses). The 14 free-energy barriers to a layer's decomposition on metals were 51% off, mostly too high, which misses, and is no better than guessing one value for all (rev-vdW-DF2 was 50% off, and misses). The worst was four times too high, in a perfect layer that left its fragments no free site, and 3 more layers gave no value. The 10 chances that a precursor reacts at a collision were 4.2 decades off, too high in 8, which misses, and is no better than guessing one value for all (rev-vdW-DF2 was 4.0 decades off, too high in 8, and misses). About half of those references are our estimates from the dose that saturates a face, whereas the calculation is for its best site. The 12 chances that H₂ or CH₄ reacts at a collision with a metal were 1.6 decades off, too high in 12, which passes (rev-vdW-DF2 was 1.0 decades off, too high in 10, and passes). The 43 full layers' densities were 27% off, which misses. On metals the outcome was right for 42 of 43 molecules that react on heating, and 18 of 27 that leave whole, which misses. Another 5 of its slowest cases hadn't ended. No rate was checked for a precursor of Mo, Ru or Hf, on a native oxide, or for any precursor on a layer.", "The layer is one packing in a small periodic cell, on an ideal slab, and a missing molecule repeats in every cell. A real layer has a range of gaps, and boundaries and dirt, and can spread aside to make room. A co-reactant can also change it, as by hydrolysing a silane's remaining ligands. So these numbers don't say whether a real film grows. No barrier in a layer has been checked against a measurement.", "Forty cases on layers were searched again, from another seed and with twice the effort. In r²SCAN+rVV10, 76 bound states moved by 0.06 eV on average (5% of the binding), and three were lower by 0.2 to 0.9 eV. 126 reactions' tops moved by 0.15 eV (13% of their mean distance from the gas's level): 12 were lower by 0.2 to 1.3 eV, and 14 higher by 0.2 to 1.0. So the fastest rate at 250 °C moved over a hundredfold on 17 of 75 faces. Both searches share their potentials and their rules for sites, and can miss the same path.", "Outside the rates, energies are electronic ones, extrapolated to no smearing, with no zero-point, thermal or entropy terms and no spin–orbit coupling. They hold for this slab and coverage, and the slab's size wasn't varied for this case.", "These are calculated steps on ideal slabs, and no forecast of whether or where a film grows, even where the methods agree. A rule that we built on such steps called 22 of 50 published cases of selective deposition rightly (44%), where always saying “no selectivity” gets 25."], "on_the_full_layer": {"the_layer_alone": {"room_above_the_roomiest_site_Å": 2.6, "moments_muB": {"cell": 197.43}, "work_function_eV": 3.31, "cell's_moment_by_method_muB": {"r²SCAN+rVV10": 197.4, "rev-vdW-DF2": 178.7, "optB88-vdW": 177.7}, "dipole_e_Å": 1.5}, "binding": {"value": {"quantity": "adsorption energy of the whole precursor, which is negative where it binds", "eV": {"r²SCAN+rVV10": -0.84, "optB88-vdW": -0.48, "rev-vdW-DF2": -0.38}, "agreement": "The slab's 3 methods with dispersion agree on the sign, and span 0.46 eV, or 55% of r²SCAN+rVV10's value."}, "held_by": "bonding of its Mo to the face's Co, bonding of its O to the face's Co and bonding of its Cl to the face's Co", "shortest_distances_Å": {"its O to the face's Co": 1.97, "its Mo to the face's Co": 2.4}, "height_of_its_Mo_above_the_undisturbed_layer's_highest_heavy_atom_Å": -2.2, "bader_charge_of_the_bound_molecule_e": -1.31}, "reactions": [{"sort": "scission of its Mo–Cl bond", "equation": "MoO₂Cl₂ → MoO₂Cl* + Cl*", "outcome": "Its products didn't keep their bonds as DFT relaxed them."}, {"sort": "scission of its Mo–O bond", "equation": "MoO₂Cl₂ → MoOCl₂* + O*", "outcome": "Its products didn't keep their bonds as DFT relaxed them."}], "not_searched": ["No attack on the inhibitor was searched, since none of the usual sorts suits it and this precursor."], "rates": {"celsius": [250, 400, 550], "gas_pressure_Pa": 10, "log10_collisions_with_a_site_per_second": [4.2, 4.2, 4.1], "the_whole_molecule": {"vibrations": "estimated", "entropy_of_adsorption_J_per_mol_K_at_400_C_and_1_bar": -178, "desorption": {"log10_prefactor_per_second_at_400_C": 17.2, "arrhenius_activation_energy_eV_at_400_C": {"r²SCAN+rVV10": 0.71}, "log10_rate_constant_per_second": {"r²SCAN+rVV10": [10.3, 11.9, 12.8], "rev-vdW-DF2": ["at once", "at once", "at once"], "optB88-vdW": ["at once", "at once", "at once"]}}, "log10_share_of_sites_taken_if_it_did_not_react": {"r²SCAN+rVV10": [-6.1, -7.7, -8.7], "rev-vdW-DF2": [-10.5, -11.2, -11.5], "optB88-vdW": [-9.6, -10.4, -10.9], "spread": [4.4, 3.5, 2.8]}}}, "notes_on_the_results": {"doubts": ["No reaction with lasting products was found, which doesn't show that there is none."]}}, "on_the_layer_with_one_molecule_missing": {"the_layer_alone": {"room_above_the_roomiest_site_Å": 3.7, "moments_muB": {"cell": 197.77}, "work_function_eV": 3.46, "cell's_moment_by_method_muB": {"r²SCAN+rVV10": 197.8, "rev-vdW-DF2": 180.1, "optB88-vdW": 179.1}, "dipole_e_Å": 1.38}, "binding": {"value": {"quantity": "adsorption energy of the whole precursor, which is negative where it binds", "eV": {"r²SCAN+rVV10": -2.71, "optB88-vdW": -2.4, "rev-vdW-DF2": -2.31}, "agreement": "The slab's 3 methods with dispersion agree on the sign, and span 0.40 eV, or 15% of r²SCAN+rVV10's value."}, "held_by": "bonding of its Mo to the face's Co, bonding of its Cl to the face's Co and bonding of its O to the face's Co", "shortest_distances_Å": {"its Mo to the face's Co": 2.3}, "height_of_its_Mo_above_the_undisturbed_layer's_highest_heavy_atom_Å": -2.1, "bader_charge_of_the_bound_molecule_e": -1.3, "notes_on_the_results": {"doubts": ["The search met a form of the layer that lies 0.15 eV below the one that it was given, and its energies count from that."]}}, "reactions": [{"sort": "scission of its Mo–Cl bond", "equation": "MoO₂Cl₂ → MoO₂Cl* + Cl*"}, {"sort": "scission of its Mo–O bond", "equation": "MoO₂Cl₂ → MoOCl₂* + O*", "outcome": "Its products didn't keep their bonds as DFT relaxed them."}, {"sort": "the reaction of a pose as DFT relaxed it", "equation": "MoO₂Cl₂ → its products* (Mo–Cl parted)"}], "not_searched": ["No attack on the inhibitor was searched, since none of the usual sorts suits it and this precursor."], "rates": {"celsius": [250, 400, 550], "gas_pressure_Pa": 10, "log10_collisions_with_a_site_per_second": [4.2, 4.2, 4.1], "the_whole_molecule": {"vibrations": "estimated", "entropy_of_adsorption_J_per_mol_K_at_400_C_and_1_bar": -178, "desorption": {"log10_prefactor_per_second_at_400_C": 17.2, "arrhenius_activation_energy_eV_at_400_C": {"r²SCAN+rVV10": 2.58, "rev-vdW-DF2": 2.19, "optB88-vdW": 2.28}, "log10_rate_constant_per_second": {"r²SCAN+rVV10": [-7.7, -2.1, 1.4], "rev-vdW-DF2": [-3.9, 0.8, 3.8], "optB88-vdW": [-4.7, 0.2, 3.3], "spread": [3.8, 2.9, 2.4]}}, "log10_share_of_sites_taken_if_it_did_not_react": {"r²SCAN+rVV10": [0.0, 0.0, 0.0], "rev-vdW-DF2": [0.0, 0.0, -0.2], "optB88-vdW": [0.0, 0.0, -0.1], "spread": [0.0, 0.0, 0.2]}}, "reactions": [{"equation": "MoO₂Cl₂ → MoO₂Cl* + Cl*"}, {"equation": "MoO₂Cl₂ → its products* (Mo–Cl parted)"}]}}, "run_times": ["annealing of the layer with the learned potential PET-MAD and D3(BJ), 2 runs (172 to 187 atoms): 635 to 1,135 s each on 16 vCPUs (Intel Xeon).", "search for the precursor's poses on the layer with the learned potential PET-MAD and D3(BJ), 2 runs (177 to 192 atoms): 873 to 879 s each on 16 vCPUs (Intel Xeon).", "search for the precursor's reaction in the layer with the learned potential PET-MAD and D3(BJ), 4 runs (177 to 192 atoms): 3,002 to 5,423 s each on 16 vCPUs (AMD EPYC, Intel Xeon).", "r²SCAN+rVV10 relaxation of a molecule in the DFT code, with the learned potential PET-MAD choosing the steps (5 atoms): 22 s on 8 vCPUs (AMD EPYC).", "r²SCAN+rVV10 single point of a molecule in the DFT code, with a search for lower electronic states (5 atoms): 33 s on 8 vCPUs (AMD EPYC).", "r²SCAN+rVV10 relaxation, with the learned potential PET-MAD choosing the steps, 11 runs (177 to 192 atoms): 872 to 4,013 s each on 32 vCPUs (AMD EPYC, Intel Xeon).", "anneals by molecular dynamics, and relaxations with a learned potential, and not DFT, 6 runs (177 to 192 atoms): 160 to 270 s each on one shared H100.", "r²SCAN+rVV10 single point, with a search for lower electronic states, 13 runs (172 to 192 atoms): 425 to 1,848 s each on 32 vCPUs (AMD EPYC, Intel Xeon).", "r²SCAN+rVV10 relaxation, with the learned potential PET-OMat choosing the steps, 4 runs (172 to 187 atoms): 458 to 1,861 s each on 32 vCPUs (AMD EPYC, Intel Xeon).", "r²SCAN+rVV10 held relaxation, with the learned potential PET-MAD choosing the steps (192 atoms): 1,805 s on 32 vCPUs (Intel Xeon).", "r²SCAN+rVV10 search for a saddle in the DFT code, with the learned potential PET-MAD choosing the steps, 6 runs (177 to 192 atoms): 3,548 to 6,741 s each on 32 vCPUs (AMD EPYC, Intel Xeon).", "rev-vdW-DF2 single point, with a search for lower electronic states, 13 runs (172 to 192 atoms): 247 to 1,161 s each on 32 vCPUs (AMD EPYC, Intel Xeon).", "optB88-vdW single point, with a search for lower electronic states, 13 runs (172 to 192 atoms): 207 to 1,496 s each on 32 vCPUs (AMD EPYC, Intel Xeon).", "rev-vdW-DF2 single point of a molecule in the DFT code, with a search for lower electronic states (5 atoms): 16 s on 8 vCPUs (AMD EPYC).", "optB88-vdW single point of a molecule in the DFT code, with a search for lower electronic states (5 atoms): 15 s on 8 vCPUs (AMD EPYC)."]}